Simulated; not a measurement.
{"formula": "BaPbO3", "space_group": "Imma", "property": "band gap", "method": {"name": "HSE06, without phonons or spin–orbit coupling, but for the values that name the coupling", "program": "dft"}, "notes": ["The change that spin–orbit coupling makes to the gap is from HSE06 made self-consistent with it."], "values": {"band_gap_eV": 0.5, "gap_type": "direct", "valence_top_at": "Γ", "conduction_bottom_at": "Γ", "least_direct_gap_eV": 0.5, "band_gap_with_spin_orbit_eV": 0.48, "least_direct_gap_with_spin_orbit_eV": 0.48}, "structure": {"cell": {"a": 6.047, "b": 8.537, "c": 6.118}, "sites": [["Ba", "4e", 0, 0.25, 0.4953], ["Pb", "4a", 0, 0, 0], ["O", "4e", 0, 0.25, 0.9352], ["O", "8g", 0.25, 0.036, 0.25]], "relaxed_in": "r²SCAN", "starting_structure": "a measured one from the Crystallography Open Database"}, "ground_state": {"method": "r²SCAN", "program": "dft", "energy_above_hull_meV_per_atom": 0, "band_gap_eV": 0.29, "band_gap_with_spin_orbit_eV": 0.27, "magnetic_order": "none"}, "notes_on_the_results": {"notes": ["The coupling changes the ground state's gap, and its direct gaps on average, by so little that the bands are taken not to be inverted by it."], "on_the_method": {"known_error": "In our tests on 27 semiconductors to which it gave under 1 eV, HSE06 missed the measured gap by 0.2 eV on average."}}, "run_times": {"this_property": ["HSE06 single point with band energies, 2 runs (10 atoms, 5×5×5 k-mesh): 18 s (bands at 5 k-points) and 38 s (bands at 4 k-points) on 16 vCPUs.", "HSE06+SOC single point (10 atoms, 5×5×5 k-mesh): 1.7 min on 16 vCPUs (Intel Xeon).", "HSE06+SOC single point with band energies (10 atoms, 5×5×5 k-mesh, bands at 4 k-points): 4.5 min on 16 vCPUs (Intel Xeon).", "Together these used 1.9 vCPU-hours."]}}